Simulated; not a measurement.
{"property": "XPS core-level shifts at a defect", "host": "monoclinic HfO₂", "formula": "HfO2", "space_group": "P2_1/c", "defect": "C on a site of O next to an interstitial Li", "symbol": "C_O–Li_i(+1)", "charge": 1, "series": ["Core-level shifts of C in monoclinic HfO₂", "Core-level shifts of Li in monoclinic HfO₂", "Core-level shifts of the host's atoms around a guest on a site of O next to an interstitial Li in monoclinic HfO₂"], "method": "Every value is calculated by DFT, and not measured, in the plane-wave PAW program VASP 6.6.1. The cell has 144 sites, on a lattice from r²SCAN in our DFT code, with one mean-value k-point, a cutoff of 410 eV and the PAW files C, Hf_sv_GW, Li_GW and O. The start is the lowest state of this charge in an earlier search of many sites, shapes and spins, in r²SCAN and HSE06. Its relaxation is in the meta-GGA r²SCAN, as a closed shell. That state's bonds, charges and core levels are used to choose at most three atoms, within 5.5 Å of the defect. On that structure, r²SCAN, the screened hybrid HSE06 and the GGA PBEsol give each one's binding energy as the difference of two total energies (ΔSCF), without and with a whole core hole. Its electron leaves the cell, the valence electrons relax, and the atoms and the other core electrons are held. The hole has no spin, and there is no spin–orbit coupling. Such an energy holds a constant of the PAW file, so only its shift is given, from a reference in the same supercell. Our own code aligns each cell with the perfect one by its far atoms' core levels, and takes out the potential of a charged defect's images, as Kumagai and Oba's point charges (Phys. Rev. B 89, 195205) in the crystal's calculated static permittivity. Bader charges are from critic2, with the smooth valence density summed in the whole density's basins, so they can differ from all-electron ones. The warm-ups start from neutral atoms' density, which in a charged cell draws a harmless warning from VASP's mixer (BRMIX).", "definitions": "A positive shift is to a higher binding energy. It's that between two peaks of one sample, with one Fermi level, in the limit of few defects. A defect that moves the Fermi level also moves all the peaks together, which isn't counted. A charged defect's own potential is counted, with no screening by free carriers or by a nearby defect of the other sign. The initial-state part is from the Kohn–Sham core level in the ground state, and the screening part is the rest, which is negative where the electrons screen the hole better than at the reference. The final state is the one that an SCF with a closed shell reached, and there are no satellites, widths or intensities. Few atoms lie beside a dilute defect, so a shift doesn't show that its peak could be seen. A small v is a vacancy.", "lab_check": "This method missed its lab check, whose mark was a mean miss of 25%. On 36 shifts of a host's atom with one or two known bonds changed, r²SCAN's mean miss was 0.63 eV, or 56% of the measured shifts' mean size (59% in HSE06 and 52% in PBEsol). Of the 34 that were measured at 0.3 eV or more, it gave 33 the right sign and 1 almost no shift, but it gave the smaller shift of Si–H in silicon the wrong sign. All are lines of O, C, Si, Ge or As, so no metal's line was checked, and none was measured at a lone defect in a bulk crystal. They are of the same bond at a surface, at an interface or in a film, where its strain, screening and charge differ. Our shift was too large in 13 of the 14 where our defect was charged (mostly O–H), and too small in 15 of the 22 where it was neutral. On 6 shifts between two forms of a guest, mostly in heavily doped or implanted samples, r²SCAN's mean miss was 2.55 eV (89%), with every sign right. Most of that miss is from two shifts in SiO₂ between forms of opposite charge, which it made about 2.5 times too large.", "known_error": "In our tests in r²SCAN, a cell about twice as large moved 35 shifts at 16 charged defects by a mean 0.02 eV (1.5% of their mean size) and at most 0.08, and 12 shifts at 6 neutral ones by a mean 0.04 eV (6%) and at most 0.15, at a deep defect in silicon. A cutoff of 600 eV with harder PAW files for the light elements moved 20 shifts by a mean 0.01 eV (0.7%). Like atoms' core levels in the perfect cells differ by up to 0.04 eV, and mostly by under 0.01, so a shift of under 0.1 eV means little. Searching 61 defects again, with three times the random moves, found a lower state at 7 of their 183 stable charges (4%).", "notes": ["In our tests on a few gas molecules, this PAW file for Hf, with its frozen core, made Hf 4f shifts from the HfO₂ molecule's line about 0.3 eV (19%) larger than all-electron ΔSCF's in PySCF."], "lines": [{"line": "C 1s", "atom": "C1", "which": "the defect's own C", "neighbours_in_r²SCAN": "1 O at 1.63 Å, 4 Hf at 2.13 to 2.33 Å and 1 Li at 2.26 Å", "Bader_charge_in_r²SCAN_e": -1.17, "against": "the line of C_i(+4) in the same crystal", "shift_eV": {"r²SCAN": -9.03, "HSE06": -9.09, "PBEsol": -8.43}, "agreement_between_methods": "The three methods agree on the sign. They span 0.66 eV, or 7% of their mean size.", "parts_in_r²SCAN_eV": {"initial_state": -7.82, "screening": -1.21}, "alignment_and_images_included_in_r²SCAN_eV": -0.57, "reference_sites_in_r²SCAN": [{"neighbours": "4 O at 1.39 to 1.43 Å and 4 Hf at 2.61 to 2.81 Å", "Bader_charge_e": 2.1}]}, {"line": "Li 1s", "atom": "Li2", "which": "the defect's own Li", "neighbours_in_r²SCAN": "5 O at 1.86 to 2.40 Å, 1 C at 2.26 Å and 5 Hf at 2.59 to 2.81 Å", "Bader_charge_in_r²SCAN_e": 0.83, "against": "the line of Li_Hf(-3) in the same crystal", "shift_eV": {"r²SCAN": 1.04, "HSE06": 0.99, "PBEsol": 0.86}, "agreement_between_methods": "The three methods agree on the sign. They span 0.18 eV, or 19% of their mean size.", "parts_in_r²SCAN_eV": {"initial_state": 1.78, "screening": -0.74}, "alignment_and_images_included_in_r²SCAN_eV": 0.92, "reference_sites_in_r²SCAN": [{"neighbours": "6 O at 1.94 to 2.52 Å", "Bader_charge_e": 0.89}]}, {"line": "Hf 4f", "atom": "Hf7", "which": "the Hf whose bonds the defect changes most, or one of several such, which is on or near a site of its own, 2.1 Å from the nearest part of the defect", "neighbours_in_r²SCAN": "6 O at 2.05 to 2.28 Å, 1 C at 2.13 Å and 1 Li at 2.81 Å", "Bader_charge_in_r²SCAN_e": 2.51, "against": "the line of Hf in the perfect crystal", "shift_eV": {"r²SCAN": -0.6, "HSE06": -0.6, "PBEsol": -0.54}, "agreement_between_methods": "The three methods agree on the sign. They span 0.06 eV, or 10% of their mean size.", "parts_in_r²SCAN_eV": {"initial_state": -0.37, "screening": -0.23}, "alignment_and_images_included_in_r²SCAN_eV": 0.2, "reference_sites_in_r²SCAN": [{"neighbours": "7 O at 2.04 to 2.25 Å", "Bader_charge_e": 2.65}]}], "structure_in_r²SCAN": {"shape": "One C lies 0.43 Å from a 4-fold site of O, with 1 O at 1.63 Å, 4 Hf at 2.13 to 2.33 Å and 1 Li at 2.26 Å. One Li lies between the sites, with 5 O at 1.86 to 2.40 Å, 1 C at 2.26 Å and 5 Hf at 2.59 to 2.81 Å. Those two atoms are 2.26 Å apart. The site of O that holds C is of kind 1 of 2, which has 4 Hf at 2.14 to 2.25 Å in the perfect crystal.", "largest_force_eV_per_Å": 0.03, "triplet_above_the_closed_shell_at_this_structure_and_k_point_eV": 2.31, "nearest_and_most_shifted_atoms": {"columns": "atom, x, y and z (Å from the defect's middle), Bader charge (e), and initial-state shift (eV; C 1s, Hf 4f, Li 1s and O 1s) from its own site in the perfect crystal, or for one of the defect's own atoms from its reference", "rows": ["C1 0.809 -0.731 -0.287 -1.17 -7.82", "Li2 -0.809 0.731 0.287 +0.83 +1.78", "O3 -0.666 -1.012 -0.913 -1.15 +1.76", "O4 -1.591 -0.362 1.569 -1.34 +0.26", "O5 -2.013 2.170 0.504 -1.34 +0.35", "O6 0.687 1.921 -0.490 -1.38 +0.15", "Hf7 -0.357 -1.950 1.010 +2.51 -0.37", "Hf8 0.233 0.485 -2.072 +2.53 -0.30", "Hf9 1.836 0.740 1.202 +2.57 +0.20", "Hf10 2.206 -2.252 -1.372 +2.60 +0.02", "O11 0.249 1.835 2.137 -1.37 +0.30", "O12 -1.614 1.409 -2.100 -1.31 +0.25", "Hf13 -3.332 0.750 1.300 +2.64 +0.23", "O14 0.680 -3.476 -0.335 -1.34 +0.00", "Hf15 -0.328 3.420 0.791 +2.63 +0.14", "O16 1.710 -0.793 -2.921 -1.35 +0.16", "O17 1.254 1.937 -3.117 -1.34 +0.46", "Hf18 -2.867 -2.309 -1.358 +2.64 +0.60", "O19 -4.389 -3.378 -0.421 -1.33 +0.35"]}, "references": {"C_i(+4)": "One C lies between the sites, with 4 O at 1.39 to 1.43 Å and 4 Hf at 2.61 to 2.81 Å. Of the host's other atoms, these have drawn apart: Hf–O from 2.14 to 2.90 Å, O–Hf from 2.16 to 2.97 Å and Hf–O from 2.14 to 2.81 Å.", "Li_Hf(-3)": "One Li lies on a 7-fold site of Hf, with 6 O at 1.94 to 2.52 Å."}, "primitive_cell_Å": ["5.1136 0.0000 -0.0068", "0.0000 5.1816 0.0000", "-0.8647 0.0000 5.2237"], "supercell_matrix": [[-1, 2, -1], [1, 2, 1], [2, -1, -1]], "nearest_image_Å": 12.4}, "run_times": ["r²SCAN relaxation in VASP, with core levels and a triplet's single point, 3 runs (144 to 145 atoms): 564 to 1,100 s each on 16 vCPUs (AMD EPYC).", "r²SCAN relaxation of the perfect cell in VASP, with core levels and Bader charges (144 atoms): 341 s on 16 vCPUs (AMD EPYC).", "r²SCAN single point in VASP, and its Bader charges in critic2, 4 runs (144 to 145 atoms): 232 to 554 s each on 16 vCPUs (AMD EPYC, Intel Xeon).", "r²SCAN single points without a core hole and with each, in VASP, from a semilocal warm-up, 5 runs (144 to 145 atoms): 415 to 1,226 s each on 16 vCPUs (AMD EPYC).", "HSE06 single point without a core hole, in VASP, from a semilocal warm-up, 4 runs (144 to 145 atoms): 1,096 to 2,085 s each on 16 vCPUs (AMD EPYC, Intel Xeon).", "HSE06 single point with a core hole, in VASP, from a semilocal warm-up, 8 runs (144 to 145 atoms): 1,099 to 1,752 s each on 16 vCPUs (AMD EPYC, Intel Xeon).", "PBEsol single points without a core hole and with each, in VASP, from a semilocal warm-up, 5 runs (144 to 145 atoms): 272 to 549 s each on 16 vCPUs (AMD EPYC).", "PBEsol single point without a core hole, in VASP, from a semilocal warm-up (144 atoms): 222 s on 16 vCPUs (AMD EPYC)."]}